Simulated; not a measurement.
{"formula": "InGaCr2O6", "space_group": "R3", "property": "effective masses", "method": {"name": "r²SCAN+U without spin–orbit coupling or phonons, as the bare bands' conductivity masses, averaged over each edge's carriers at 300 K", "program": "The DFT code and BoltzTraP2 26.3.1"}, "notes": ["A carrier's mass is the harmonic mean over directions.", "The distance to the next band is the least at one k-point, among the states within 0.1 eV of the edge.", "A density-of-states mass is that of one band with both spins which would hold as many carriers.", "Spin–orbit coupling on its heavy atoms can change the masses markedly.", "The moments are held in their order, which a real crystal may have lost at 300 K. Another order, even of nearly the same energy, can halve or double a heavy mass.", "These masses can depend strongly on the U, and with the same U two codes differed by a quarter in one of our tests. Real carriers in such a crystal may hop as small polarons, which are left out.", "Coordinates of k are in the reciprocal axes of the conventional cell.", "The remaining notes are on the crystal's structure and ground state.", "In our tests on oxides, the gap in r²SCAN with a U missed measured ones by 0.5 eV on average, and was about as often too wide as too narrow.", "r²SCAN+U can choose the wrong magnetic order, or give one to a crystal that really has none."], "caution": "Some of these results are doubtful; see the notes after them.", "values": {"electron_mass_mₑ": 1.8, "electron_masses_by_direction_mₑ": {"in the ab plane": 1.6, "along c": 2.4}, "electron_density_of_states_mass_mₑ": 2.9, "effective_density_of_conduction_states_at_300_K_per_cm3": 1.2e+20, "conduction_bottom_at": "zone-boundary point k = (0, 0.5, 1)", "distance_to_the_next_conduction_band_of_its_spin_eV": 0.32, "distance_to_the_conduction_bottom_of_the_other_spin_eV": 0.22, "hole_mass_mₑ": 4.2, "hole_masses_by_direction_mₑ": {"in the ab plane": 5.5, "along c": 2.8}, "hole_density_of_states_mass_mₑ": 6.5, "effective_density_of_valence_states_at_300_K_per_cm3": 4.1e+20, "valence_top_at": "zone-boundary point k = (0, 0.5, 1)", "distance_to_the_next_valence_band_of_its_spin_eV": 0.04, "distance_to_the_valence_top_of_the_other_spin_eV": 1.26}, "structure": {"cell": {"a": 5.128, "c": 13.698}, "sites": [["In", "3a", 0, 0, 0], ["Ga", "3a", 0, 0, 0.4921], ["Cr", "3a", 0, 0, 0.2863], ["Cr", "3a", 0, 0, 0.7895], ["O", "9b", 0.0066, 0.3151, 0.8813], ["O", "9b", 0.0314, 0.7266, 0.3865]], "relaxed_in": "r²SCAN+U (U = 1 eV on Cr)", "starting_structure": "a calculated one from the Alexandria database"}, "ground_state": {"method": "r²SCAN+U", "program": "dft", "energy_above_hull_meV_per_atom": 45, "magnetic_order": "ferromagnetic"}, "notes_on_the_results": {"notes": ["HSE06 puts the conduction bottom at Γ, so the electrons' masses may differ from these."], "on_the_method": {"known_error": "We have no test on magnets or on bands as narrow as its holes', whose masses depend strongly on the functional and the U, and whose real carriers often hop as small polarons."}}, "run_times": {"this_property": ["r²SCAN+U single point with band energies, 5 runs (10 atoms, 8×8×8 k-mesh, spin-polarised): from 17 s (bands at 90 k-points) to 30 s (bands at 320 k-points) on 16 vCPUs (AMD EPYC), summing to 2.1 min.", "BoltzTraP2, band interpolation and Boltzmann transport (10 atoms, 7 bands, 616 irreducible k-points): 18 s on 4 vCPUs (AMD EPYC).", "Together these used 34 vCPU-minutes."]}}